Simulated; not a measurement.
{"material": "amorphous SiO₂/largely crystalline HfO₂ with an oxide layer of 50% Gd and 50% La", "family": "dipole layers between amorphous silica and largely crystalline hafnia", "design": {"dopant": "La", "codopant": "Gd", "share": 50}, "added_cations_1e14_per_cm2": {"Gd": 3.63, "La": 3.63}, "method": "Learned potentials made this structure. NEP89 quenched the two films, and PET-MAD relaxed them, and then, with every mass set to 25 u, melted the middle of the stack at 5000 K, held it at 3200 K for 4.5 ps, cooled it to 1400 K in 9 ps and then to 100 K, and relaxed it. r²SCAN in VASP at 420 eV (PAW, Γ point, dipole correction) then relaxed it for up to 12 steps, towards 0.12 eV/Å. Atoms tagged 0 stayed where the potentials put them, and those tagged 2 moved as one body. A threshold shift is the vacuum step of a blank, which is the same stack with a layer of HfO₂, less this stack's. The learned potential is poor for open 4f shells, so it melted Y in place of Gd, and only the DFT relaxation tells the two apart. There Gd is trivalent, with its 4f electrons held in the core, so their levels are left out of the gap. Our DFT code has no PAW file of Eu, Gd or Yb with 4f in the core, so VASP calculated these cells. The undoped ones are our DFT code's.", "check_against_measurements": "This method missed its check: for six elements, differences between mean shifts were 0.32 V off, where 0.25 was allowed and predicting no change gives 0.44. That supports a large change's direction, and not its size. The other quantities are unchecked. Measured with Gd alone, in other stacks: about −0.35 V from a cap of unknown dose, though +0.11 V without the gate's silicon overlayer (Caraveo-Frescas et al., Applied Physics Letters, 2012).", "limits": "There is no silicon channel, gate metal or fixed charge, and the layer was put at the interface by hand. The potentials have no explicit long-range electrostatics. PET-MAD's energies favour large dipoles more than r²SCAN's do, so it probably exaggerates differences between layers. The slab's free faces can set its gap. The melt's height is fixed by an assumed volume for each oxide, which the added thickness mostly repeats.", "note": "This is one small glass. Its step scatters from glass to glass by 0.6 to 1.2 V, depending on the layer, so only the mean of many is a prediction. A state's shares are of its weight inside VASP's PAW spheres, and another division would give other shares.", "zero_of_the_shifts": "The blank only adds HfO₂ to HfO₂, which should shift nothing, yet its vacuum step lies 0.26 ± 0.05 V from that of the stack with no layer, for an unknown cause. So the zero of these shifts is unsure by about that much, and those from the blank were mostly more negative than the measured ones.", "threshold_shift_of_all_cells_V": {"mean": -0.617, "standard_error": 0.077, "cells": 128, "mean_from_the_stack_with_no_layer": -0.352}, "r2SCAN": {"vacuum_step_hafnia_less_silica_eV": -0.481, "slab_gap_eV": 3.899, "highest_filled_state_shares": {"Si": 0.0, "O": 0.94, "Hf": 0.05, "Gd": 0.0, "La": 0.0}, "lowest_empty_state_shares": {"Si": 0.0, "O": 0.01, "Hf": 0.0, "Gd": 0.0, "La": 0.99}, "threshold_shift_V": -1.124, "largest_force_left_eV_per_angstrom": 0.291, "dopants": {"Gd": {"effective_coordination_number": 6.11, "oxygen_bond_angstrom": 2.336, "share_of_its_oxygens_on_Si": 0.7, "share_of_its_oxygens_on_Hf": 0.39}, "La": {"effective_coordination_number": 5.7, "oxygen_bond_angstrom": 2.467, "share_of_its_oxygens_on_Si": 0.72, "share_of_its_oxygens_on_Hf": 0.44}}, "Si_O_Si_bridges": 38, "oxygens_on_one_Si": 20, "O_O_bonds": 0}, "structure_from_the_learned_potentials": {"cell_angstrom": [10.5, 10.5, 30.0], "elements": "Si Si O O Si O O Si O Si Si Si O O O O Si Si O O O O Si O O O O O Si O Si O O O O O Si O Si O Si O O O O O O O O O Si O Si Si Si Si O Si O O O O O Si Si O O O O O O Si O Hf O Hf O O O O O O O O O Hf O Hf Hf O O O O O O Hf Hf O Hf Hf O O O O O O Hf Hf O Hf Hf Hf O O Hf O Hf O O Hf O Hf O O Hf Hf O Hf O O O O O O Hf O O O O Hf O Hf O O O O O Gd Gd La Gd O O O O O O O La O La La Gd O", "tags": "01100001000110100010110101011010010101101011100000010111000111101101010122212111112121121221121211112112222111212221222222221211222111221122111111111111111111111111", "positions_angstrom": [[4.136, 7.156, 6.587], [6.009, 7.225, 11.833], [7.672, 3.39, 11.59], [8.192, 3.64, 8.905], [0.783, 10.255, 6.239], [3.46, 0.611, 9.271], [5.888, 6.121, 8.806], [6.346, 4.187, 15.256], [10.328, 5.417, 8.184], [1.398, 2.364, 6.732], [1.23, 7.497, 6.158], [4.96, 0.424, 15.655], [6.2, 5.634, 12.077], [1.045, 3.868, 6.308], [2.791, 2.748, 10.6], [9.166, 0.664, 9.104], [3.33, 0.616, 7.664], [4.938, 7.411, 9.202], [7.188, 2.138, 18.726], [4.761, 0.127, 7.124], [9.586, 8.586, 15.091], [7.103, 5.644, 15.183], [5.347, 4.935, 7.784], [3.142, 0.531, 12.0], [4.253, 4.158, 8.693], [4.167, 1.642, 14.869], [7.31, 9.97, 7.34], [1.267, 6.332, 10.158], [8.929, 7.006, 11.06], [4.71, 5.647, 6.468], [8.726, 3.849, 10.414], [0.608, 2.029, 8.114], [0.932, 1.259, 5.604], [1.048, 0.781, 10.378], [3.703, 7.352, 8.146], [3.399, 5.214, 11.036], [5.804, 9.42, 7.408], [5.132, 3.384, 11.218], [1.54, 4.986, 15.994], [8.168, 1.87, 6.958], [10.431, 1.591, 9.526], [9.794, 10.191, 6.835], [7.428, 7.649, 11.178], [5.562, 8.051, 13.122], [2.318, 7.425, 12.372], [0.265, 6.257, 5.715], [1.03, 7.616, 7.788], [5.348, 8.243, 6.34], [2.071, 10.156, 7.257], [5.714, 8.797, 8.912], [7.937, 3.423, 7.332], [10.002, 2.846, 10.471], [8.584, 0.428, 7.582], [2.63, 1.087, 10.581], [3.904, 3.901, 10.253], [2.045, 6.027, 11.554], [6.418, 3.913, 7.155], [10.377, 4.962, 6.622], [2.784, 7.264, 5.73], [4.747, 7.469, 10.796], [9.737, 7.27, 12.393], [8.945, 5.394, 10.746], [0.163, 0.046, 16.763], [0.256, 6.779, 8.952], [6.316, 4.047, 12.146], [4.529, 2.43, 18.879], [2.973, 2.084, 7.034], [9.56, 7.606, 9.656], [0.846, 8.879, 5.388], [1.478, 5.044, 12.705], [8.918, 4.305, 6.377], [0.333, 9.13, 15.983], [3.542, 0.329, 24.548], [10.162, 7.326, 23.085], [6.028, 2.077, 22.784], [8.664, 5.541, 20.428], [6.026, 5.576, 22.792], [4.511, 7.357, 21.07], [1.87, 1.989, 18.669], [4.232, 0.463, 17.126], [4.959, 5.614, 19.016], [10.465, 5.432, 15.614], [0.777, 9.075, 22.792], [2.097, 0.438, 20.746], [0.774, 5.578, 22.798], [0.505, 7.513, 19.042], [7.357, 0.32, 20.666], [2.249, 2.078, 24.176], [6.45, 7.237, 18.438], [8.79, 3.826, 24.553], [8.751, 2.082, 22.589], [4.635, 8.748, 18.903], [9.905, 0.328, 20.989], [3.504, 2.084, 22.592], [9.873, 9.182, 19.087], [10.162, 3.827, 23.082], [3.216, 2.157, 20.446], [2.396, 6.246, 15.454], [0.53, 3.662, 18.945], [8.462, 1.985, 20.514], [6.027, 9.076, 22.789], [5.061, 3.947, 16.189], [9.956, 3.795, 20.791], [3.502, 9.075, 22.596], [3.54, 3.826, 24.551], [8.748, 5.576, 22.596], [2.248, 5.576, 24.181], [3.394, 9.039, 20.441], [5.48, 7.536, 16.698], [8.393, 9.072, 20.45], [2.248, 9.075, 24.18], [0.713, 0.285, 19.313], [8.791, 0.329, 24.543], [8.789, 7.327, 24.555], [7.497, 9.075, 24.177], [9.928, 7.301, 20.908], [10.165, 0.327, 23.076], [6.349, 3.825, 24.602], [3.499, 5.576, 22.595], [7.499, 2.078, 24.173], [3.539, 7.326, 24.55], [4.915, 0.327, 23.078], [6.352, 0.329, 24.602], [1.099, 3.825, 24.608], [3.559, 5.615, 20.492], [7.497, 5.575, 24.18], [1.644, 9.006, 14.889], [6.022, 3.834, 19.296], [1.102, 0.328, 24.603], [1.099, 7.329, 24.612], [6.349, 7.327, 24.605], [2.212, 3.984, 20.28], [4.572, 0.312, 20.804], [8.091, 7.118, 17.129], [4.911, 3.826, 23.077], [8.751, 9.073, 22.594], [4.71, 3.81, 20.971], [7.472, 5.138, 18.519], [0.777, 2.078, 22.789], [4.912, 7.324, 23.079], [2.035, 3.576, 15.243], [8.664, 5.196, 16.709], [7.431, 7.174, 20.346], [9.837, 1.823, 19.007], [7.657, 3.418, 15.863], [7.222, 9.137, 18.7], [5.894, 3.679, 13.689], [5.777, 0.266, 18.938], [3.44, 9.118, 13.148], [7.084, 8.182, 15.229], [0.615, 7.015, 14.016], [1.866, 4.562, 17.544], [2.194, 6.997, 19.981], [0.749, 7.905, 17.041], [4.497, 9.506, 14.988], [6.577, 0.359, 15.873], [1.987, 9.206, 18.893], [10.094, 5.667, 18.861], [3.323, 8.284, 16.849], [9.763, 3.582, 17.328], [3.201, 3.218, 13.386], [8.667, 1.558, 16.875], [3.391, 2.64, 16.941], [7.406, 3.831, 20.751]]}, "structure_after_r2SCAN": {"cell_angstrom": [10.5, 10.5, 30.0], "elements": "Si Si O O Si O O Si O Si Si Si O O O O Si Si O O O O Si O O O O O Si O Si O O O O O Si O Si O Si O O O O O O O O O Si O Si Si Si Si O Si O O O O O Si Si O O O O O O Si O Hf O Hf O O O O O O O O O Hf O Hf Hf O O O O O O Hf Hf O Hf Hf O O O O O O Hf Hf O Hf Hf Hf O O Hf O Hf O O Hf O Hf O O Hf Hf O Hf O O O O O O Hf O O O O Hf O Hf O O O O O Gd Gd La Gd O O O O O O O La O La La Gd O", "tags": "01100001000110100010110101011010010101101011100000010111000111101101010122212111112121121221121211112112222111212221222222221211222111221122111111111111111111111111", "positions_angstrom": [[4.136, 7.156, 6.587], [5.976, 7.136, 11.776], [7.68, 3.336, 11.535], [8.192, 3.64, 8.905], [0.783, 10.255, 6.239], [3.46, 0.611, 9.271], [5.888, 6.121, 8.806], [6.157, 3.998, 15.117], [10.328, 5.417, 8.184], [1.398, 2.364, 6.732], [1.23, 7.497, 6.158], [4.75, 0.103, 15.643], [6.131, 5.54, 12.02], [1.045, 3.868, 6.308], [2.721, 2.751, 10.512], [9.166, 0.664, 9.104], [3.33, 0.616, 7.664], [4.938, 7.411, 9.202], [7.033, 1.858, 18.578], [4.761, 0.127, 7.124], [9.376, 8.674, 15.065], [6.995, 5.407, 15.048], [5.347, 4.935, 7.784], [3.134, 0.6, 11.993], [4.253, 4.158, 8.693], [4.048, 1.298, 14.757], [7.31, 9.97, 7.34], [1.279, 6.342, 10.127], [8.881, 6.987, 11.01], [4.71, 5.647, 6.468], [8.75, 3.834, 10.403], [0.608, 2.029, 8.114], [0.932, 1.259, 5.604], [1.04, 0.738, 10.36], [3.703, 7.352, 8.146], [3.376, 5.18, 11.028], [5.804, 9.42, 7.408], [5.122, 3.306, 11.093], [1.332, 4.686, 15.839], [8.168, 1.87, 6.958], [10.438, 1.576, 9.524], [9.794, 10.191, 6.835], [7.347, 7.543, 11.022], [5.592, 7.996, 13.054], [2.27, 7.335, 12.38], [0.265, 6.257, 5.715], [1.03, 7.616, 7.788], [5.348, 8.243, 6.34], [2.071, 10.156, 7.257], [5.714, 8.797, 8.912], [7.937, 3.423, 7.332], [10.032, 2.843, 10.456], [8.584, 0.428, 7.582], [2.611, 1.098, 10.562], [3.862, 3.879, 10.229], [2.001, 5.956, 11.535], [6.418, 3.913, 7.155], [10.377, 4.962, 6.622], [2.784, 7.264, 5.73], [4.685, 7.442, 10.781], [9.609, 7.29, 12.376], [8.969, 5.373, 10.725], [0.133, -0.136, 16.793], [0.256, 6.779, 8.952], [6.287, 3.951, 12.041], [4.364, 2.143, 18.689], [2.973, 2.084, 7.034], [9.549, 7.601, 9.631], [0.846, 8.879, 5.388], [1.345, 4.974, 12.619], [8.918, 4.305, 6.377], [0.22, 9.009, 15.905], [3.324, -0.003, 24.331], [9.944, 6.995, 22.867], [5.81, 1.746, 22.567], [8.472, 5.219, 20.243], [5.808, 5.245, 22.574], [4.234, 7.028, 20.871], [1.679, 1.689, 18.517], [3.89, 0.127, 17.031], [4.797, 5.274, 18.852], [10.279, 5.182, 15.478], [0.559, 8.744, 22.575], [1.928, 0.127, 20.531], [0.557, 5.246, 22.581], [0.284, 7.173, 18.809], [7.185, -0.0, 20.455], [2.031, 1.746, 23.959], [6.266, 6.9, 18.312], [8.573, 3.494, 24.336], [8.534, 1.751, 22.372], [4.474, 8.393, 18.738], [9.712, -0.004, 20.782], [3.286, 1.752, 22.375], [9.687, 8.861, 18.887], [9.944, 3.495, 22.864], [3.028, 1.833, 20.25], [2.244, 5.941, 15.368], [0.346, 3.342, 18.786], [8.276, 1.664, 20.325], [5.809, 8.744, 22.572], [4.717, 3.773, 15.8], [9.764, 3.497, 20.595], [3.285, 8.743, 22.379], [3.322, 3.495, 24.334], [8.531, 5.244, 22.379], [2.03, 5.244, 23.964], [3.237, 8.766, 20.252], [5.342, 7.183, 16.578], [8.22, 8.759, 20.248], [2.03, 8.744, 23.962], [0.525, -0.042, 19.108], [8.573, -0.002, 24.326], [8.571, 6.995, 24.337], [7.279, 8.744, 23.96], [9.77, 6.959, 20.686], [9.947, -0.004, 22.859], [6.132, 3.494, 24.385], [3.281, 5.244, 22.377], [7.281, 1.746, 23.956], [3.321, 6.994, 24.332], [4.697, -0.004, 22.861], [6.134, -0.003, 24.385], [0.881, 3.494, 24.391], [3.355, 5.276, 20.279], [7.279, 5.244, 23.962], [1.514, 8.886, 14.811], [5.851, 3.514, 19.165], [0.884, -0.004, 24.385], [0.881, 6.997, 24.395], [6.131, 6.996, 24.388], [2.018, 3.63, 20.11], [4.393, -0.02, 20.6], [7.968, 6.816, 17.044], [4.693, 3.495, 22.86], [8.533, 8.741, 22.377], [4.51, 3.475, 20.778], [7.278, 4.822, 18.375], [0.559, 1.747, 22.572], [4.694, 6.993, 22.861], [1.804, 3.294, 15.052], [8.501, 4.909, 16.614], [7.266, 6.85, 20.19], [9.663, 1.528, 18.845], [7.366, 3.171, 15.848], [7.06, 8.785, 18.53], [5.863, 3.461, 13.533], [5.63, -0.055, 18.701], [3.371, 9.078, 13.059], [6.975, 7.95, 15.197], [0.507, 6.87, 13.988], [1.653, 4.228, 17.379], [2.002, 6.477, 19.503], [0.557, 7.656, 16.819], [4.405, 9.173, 14.956], [6.344, 0.092, 16.013], [1.775, 8.827, 18.792], [9.856, 5.33, 18.623], [3.164, 7.903, 16.759], [9.615, 3.263, 17.115], [3.222, 3.048, 13.387], [8.5, 1.295, 16.721], [3.145, 2.343, 16.819], [7.227, 3.517, 20.6]]}, "run_times": ["melt and quench of 2 cells with the learned potential PET-MAD, 64 runs (164 atoms): 2,233 to 5,214 s each on 4 vCPUs (AMD EPYC, Intel Xeon).", "r²SCAN relaxation in VASP, 128 runs (164 atoms): 1,324 to 6,794 s each on 16 vCPUs (AMD EPYC, Intel Xeon).", "HSE06 single point in VASP, 4 runs (164 atoms): 1,535 to 2,508 s each on 16 vCPUs (AMD EPYC)."]}